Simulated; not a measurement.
{"formula": "C7H5ClO2Ru", "space_group": "P2_1/c", "property": "Bader charges", "method": {"name": "r²SCAN+rVV10, with Bader's analysis of the density", "program": "our DFT code", "known_error": "In our tests on over 100 crystals, our DFT code's and VASP's mean charges of an element differed by 0.01 e in the median, and by about 0.3 e at most, in perchlorates, where our DFT code's match a calculation with all the electrons."}, "notes": ["Sites are numbered by element in the order of the structure's list, and are given only where an element's atoms differ by 0.05 e or more.", "A Bader charge is not an oxidation state: in a salt it's usually smaller, and in an alloy it also counts how the atoms share the space.", "Our own script averages the atoms' charges, and gives any maximum of the density on a bond between two like atoms of a non-metal or metalloid to those atoms.", "The remaining notes are on the crystal's structure and ground state.", "In a crystal of molecules, the gap in r²SCAN+rVV10 was typically 35 to 45% narrower than by G₀W₀ in our tests."], "structure": {"cell": {"a": 6.449, "b": 10.377, "c": 11.846, "beta": 97.42}, "sites": [["Ru", "4e", 0.058, 0.2403, 0.4167], ["H", "4e", 0.1174, 0.6817, 0.3798], ["H", "4e", 0.2064, 0.574, 0.9504], ["H", "4e", 0.1867, 0.5258, 0.5637], ["H", "4e", 0.312, 0.6716, 0.7463], ["H", "4e", 0.3153, 0.5808, 0.1777], ["C", "4e", 0.1694, 0.7118, 0.4662], ["C", "4e", 0.2158, 0.6585, 0.0043], ["C", "4e", 0.2048, 0.6293, 0.563], ["C", "4e", 0.2258, 0.1285, 0.8702], ["C", "4e", 0.2698, 0.7069, 0.6609], ["C", "4e", 0.2772, 0.663, 0.1233], ["C", "4e", 0.2648, 0.1902, 0.5333], ["O", "4e", 0.3244, 0.0428, 0.8466], ["O", "4e", 0.3804, 0.1594, 0.6105], ["Cl", "4e", 0.1745, 0.089, 0.2831]], "relaxed_in": "r²SCAN+rVV10", "starting_structure": "a measured one from the Crystallography Open Database"}, "values": {"mean_charges_e": {"Ru": 0.93, "H": 0.14, "C": 0.2, "O": -1.2, "Cl": -0.6}, "charges_of_unlike_sites_e": {"C1": -0.14, "C2": -0.15, "C3": -0.12, "C4": 1.02, "C5": -0.14, "C6": -0.11, "C7": 1.02}, "mean_basin_volumes_Å3": {"Ru": 15.2, "H": 5.8, "C": 10.7, "O": 19.3, "Cl": 33.0}}, "ground_state": {"method": "r²SCAN+rVV10", "program": "our DFT code", "energy_above_hull_meV_per_atom": 228, "magnetic_order": "none"}, "notes_on_the_results": {"notes": ["The basins leave out 3% of the cell, where the density is under 0.001 electrons per bohr³.", "The remaining notes are on the crystal's structure and ground state.", "Its volume ends 8% smaller than in the measured structure from which it began. The calculation leaves out thermal and zero-point expansion."]}, "run_times": {"this_property": ["Our DFT code, r²SCAN+rVV10 single point with Bader charges (64 atoms, 54 k-points): 23 s on 16 vCPUs (AMD EPYC)."]}}